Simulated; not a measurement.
{"formula": "La2CoMnO6", "space_group": "P2_1/c", "property": "infrared spectrum", "method": {"name": "r²SCAN+U (U = 2.3 eV on Co and 1.7 eV on Mn), from the harmonic vibrations at Γ and the Born charges, with those charges from Berry phases, and with the electronic permittivity in PBEsol+U (U = 3.32 eV on Co and 3.9 eV on Mn)", "program": "dft", "known_error": "In our tests of r²SCAN on 200 measured infrared and Raman lines of 41 crystals, half of the frequencies were within 1.6% and nine in ten within 7%, soft ones worst, but no intensity was compared with a measurement; none of those tests was on a magnet."}, "notes": ["By symmetry, the optical modes are 12Ag + 12Bg, seen in Raman spectra alone; and 17Au + 16Bu, seen in infrared spectra alone.", "Only a few kinds of bond are examined in naming a mode's motion, so it may also stretch others.", "The lines are at their harmonic, transverse frequencies. Stability away from Γ wasn't calculated. Intensities are areas, averaged over directions and for a mole of the formula as it's written. A relative one has the largest as 100, and is null where symmetry forbids the line. Brackets give the direction of the field that is absorbed. Only the main shares of the kinetic energy are given.", "The remaining notes are on the crystal's structure and ground state.", "In our tests on oxides, the gap in r²SCAN with a U missed measured ones by 0.5 eV on average, and was about as often too wide as too narrow.", "r²SCAN+U can choose the wrong magnetic order, or give one to a crystal that really has none."], "caution": "Some of these results are doubtful; see the notes after them.", "values": {"infrared_active_lines": 33, "strongest_line_cm-1": 417, "its_intensity_km_per_mol": 1236, "total_intensity_km_per_mol": 9630, "highest_polar_longitudinal_frequency_cm-1": 636, "lines": [{"frequency_cm-1": 76, "symmetry": "Ag", "relative_intensity": null, "raman_active": true, "kinetic_energy": "La 83%, O 17%"}, {"frequency_cm-1": 82, "symmetry": "Au (∥ b)", "relative_intensity": 0, "raman_active": false, "kinetic_energy": "La 93%"}, {"frequency_cm-1": 97, "symmetry": "Bg", "relative_intensity": null, "raman_active": true, "kinetic_energy": "La 94%"}, {"frequency_cm-1": 124, "symmetry": "Bu (⊥ b)", "relative_intensity": 0, "raman_active": false, "kinetic_energy": "La 87%"}, {"frequency_cm-1": 128, "symmetry": "Bg", "relative_intensity": null, "raman_active": true, "kinetic_energy": "O 86%"}, {"frequency_cm-1": 128, "symmetry": "Au (∥ b)", "relative_intensity": 6, "raman_active": false, "kinetic_energy": "La 82%"}, {"frequency_cm-1": 133, "symmetry": "Ag", "relative_intensity": null, "raman_active": true, "kinetic_energy": "La 69%, O 31%"}, {"frequency_cm-1": 137, "symmetry": "Bg", "relative_intensity": null, "raman_active": true, "kinetic_energy": "La 81%, O 19%"}, {"frequency_cm-1": 139, "symmetry": "Ag", "relative_intensity": null, "raman_active": true, "kinetic_energy": "La 99%"}, {"frequency_cm-1": 155, "symmetry": "Bg", "relative_intensity": null, "raman_active": true, "kinetic_energy": "O 81%, La 19%"}, {"frequency_cm-1": 159, "symmetry": "Au (∥ b)", "relative_intensity": 45, "raman_active": false, "kinetic_energy": "La 46%, O 25%, Co 16%"}, {"frequency_cm-1": 161, "symmetry": "Bu (⊥ b)", "relative_intensity": 44, "raman_active": false, "kinetic_energy": "La 42%, O 27%, Co 19%"}, {"frequency_cm-1": 166, "symmetry": "Bu (⊥ b)", "relative_intensity": 43, "raman_active": false, "kinetic_energy": "La 41%, O 24%, Co 22%"}, {"frequency_cm-1": 172, "symmetry": "Bu (⊥ b)", "relative_intensity": 0, "raman_active": false, "kinetic_energy": "Co 35%, O 34%, Mn 29%"}, {"frequency_cm-1": 173, "symmetry": "Bg", "relative_intensity": null, "raman_active": true, "kinetic_energy": "La 76%, O 24%"}, {"frequency_cm-1": 174, "symmetry": "Au (∥ b)", "relative_intensity": 0, "raman_active": false, "kinetic_energy": "Co 42%, O 29%, Mn 24%"}, {"frequency_cm-1": 176, "symmetry": "Ag", "relative_intensity": null, "raman_active": true, "kinetic_energy": "O 54%, La 46%"}, {"frequency_cm-1": 210, "symmetry": "Au (∥ b)", "relative_intensity": 1, "raman_active": false, "kinetic_energy": "Co 79%"}, {"frequency_cm-1": 233, "symmetry": "Ag", "relative_intensity": null, "raman_active": true, "kinetic_energy": "O 99%"}, {"frequency_cm-1": 243, "symmetry": "Bu (⊥ b)", "relative_intensity": 2, "raman_active": false, "kinetic_energy": "O 45%, Co 40%"}, {"frequency_cm-1": 255, "symmetry": "Au (∥ b)", "relative_intensity": 0, "raman_active": false, "kinetic_energy": "O 60%, Mn 30%"}, {"frequency_cm-1": 263, "symmetry": "Au (∥ b)", "relative_intensity": 51, "raman_active": false, "kinetic_energy": "Co 59%, O 33%"}, {"frequency_cm-1": 270, "symmetry": "Bu (⊥ b)", "relative_intensity": 57, "raman_active": false, "kinetic_energy": "Co 61%, O 33%"}, {"frequency_cm-1": 271, "symmetry": "Ag", "relative_intensity": null, "raman_active": true, "kinetic_energy": "O 98%"}, {"frequency_cm-1": 276, "symmetry": "Au (∥ b)", "relative_intensity": 0, "raman_active": false, "kinetic_energy": "O 44%, Co 41%"}, {"frequency_cm-1": 276, "symmetry": "Bu (⊥ b)", "relative_intensity": 49, "raman_active": false, "kinetic_energy": "Co 62%, O 31%"}, {"frequency_cm-1": 291, "symmetry": "Au (∥ b)", "relative_intensity": 5, "raman_active": false, "kinetic_energy": "O 68%, Mn 24%"}, {"frequency_cm-1": 292, "symmetry": "Bg", "relative_intensity": null, "raman_active": true, "kinetic_energy": "O 89%"}, {"frequency_cm-1": 301, "symmetry": "Au (∥ b)", "relative_intensity": 0, "raman_active": false, "kinetic_energy": "O 78%"}, {"frequency_cm-1": 316, "symmetry": "Bu (⊥ b)", "relative_intensity": 3, "raman_active": false, "kinetic_energy": "O 84%"}, {"frequency_cm-1": 331, "symmetry": "Bu (⊥ b)", "relative_intensity": 4, "raman_active": false, "kinetic_energy": "O 84%"}, {"frequency_cm-1": 340, "symmetry": "Ag", "relative_intensity": null, "raman_active": true, "kinetic_energy": "O 100%"}, {"frequency_cm-1": 357, "symmetry": "Au (∥ b)", "relative_intensity": 0, "raman_active": false, "kinetic_energy": "O 86%"}, {"frequency_cm-1": 379, "symmetry": "Bg", "relative_intensity": null, "raman_active": true, "kinetic_energy": "O 98%"}, {"frequency_cm-1": 380, "symmetry": "Bu (⊥ b)", "relative_intensity": 6, "raman_active": false, "kinetic_energy": "O 73%, Mn 22%"}, {"frequency_cm-1": 402, "symmetry": "Au (∥ b)", "relative_intensity": 48, "raman_active": false, "kinetic_energy": "Mn 57%, O 41%"}, {"frequency_cm-1": 406, "symmetry": "Bg", "relative_intensity": null, "raman_active": true, "kinetic_energy": "O 99%"}, {"frequency_cm-1": 408, "symmetry": "Bu (⊥ b)", "relative_intensity": 62, "raman_active": false, "kinetic_energy": "Mn 52%, O 46%"}, {"frequency_cm-1": 415, "symmetry": "Ag", "relative_intensity": null, "raman_active": true, "kinetic_energy": "O 100%"}, {"frequency_cm-1": 417, "symmetry": "Bu (⊥ b)", "relative_intensity": 100, "raman_active": false, "kinetic_energy": "Mn 51%, O 48%"}, {"frequency_cm-1": 429, "symmetry": "Bu (⊥ b)", "relative_intensity": 3, "raman_active": false, "kinetic_energy": "O 67%, Mn 28%"}, {"frequency_cm-1": 429, "symmetry": "Ag", "relative_intensity": null, "raman_active": true, "kinetic_energy": "O 100%"}, {"frequency_cm-1": 438, "symmetry": "Au (∥ b)", "relative_intensity": 5, "raman_active": false, "kinetic_energy": "O 60%, Mn 35%"}, {"frequency_cm-1": 480, "symmetry": "Bg", "relative_intensity": null, "raman_active": true, "kinetic_energy": "O 100%"}, {"frequency_cm-1": 482, "symmetry": "Au (∥ b)", "relative_intensity": 5, "raman_active": false, "kinetic_energy": "O 88%"}, {"frequency_cm-1": 484, "symmetry": "Ag", "relative_intensity": null, "raman_active": true, "kinetic_energy": "O 100%", "motion": "stretches Mn–O"}, {"frequency_cm-1": 487, "symmetry": "Ag", "relative_intensity": null, "raman_active": true, "kinetic_energy": "O 100%", "motion": "stretches Mn–O"}, {"frequency_cm-1": 498, "symmetry": "Bg", "relative_intensity": null, "raman_active": true, "kinetic_energy": "O 100%"}, {"frequency_cm-1": 537, "symmetry": "Bu (⊥ b)", "relative_intensity": 1, "raman_active": false, "kinetic_energy": "O 84%", "motion": "stretches Mn–O"}, {"frequency_cm-1": 544, "symmetry": "Au (∥ b)", "relative_intensity": 85, "raman_active": false, "kinetic_energy": "O 87%", "motion": "stretches Mn–O"}, {"frequency_cm-1": 551, "symmetry": "Au (∥ b)", "relative_intensity": 4, "raman_active": false, "kinetic_energy": "O 84%, Mn 15%", "motion": "stretches Mn–O"}, {"frequency_cm-1": 552, "symmetry": "Bu (⊥ b)", "relative_intensity": 81, "raman_active": false, "kinetic_energy": "O 88%", "motion": "stretches Mn–O"}, {"frequency_cm-1": 564, "symmetry": "Bu (⊥ b)", "relative_intensity": 67, "raman_active": false, "kinetic_energy": "O 90%", "motion": "stretches Mn–O"}, {"frequency_cm-1": 566, "symmetry": "Au (∥ b)", "relative_intensity": 0, "raman_active": false, "kinetic_energy": "O 77%, Mn 23%", "motion": "stretches Mn–O"}, {"frequency_cm-1": 584, "symmetry": "Bg", "relative_intensity": null, "raman_active": true, "kinetic_energy": "O 99%", "motion": "stretches Mn–O"}, {"frequency_cm-1": 618, "symmetry": "Bg", "relative_intensity": null, "raman_active": true, "kinetic_energy": "O 100%", "motion": "stretches Mn–O"}, {"frequency_cm-1": 630, "symmetry": "Ag", "relative_intensity": null, "raman_active": true, "kinetic_energy": "O 100%", "motion": "stretches Mn–O"}]}, "structure": {"cell": {"a": 5.521, "b": 5.518, "c": 9.559, "beta": 125.54}, "sites": [["La", "4e", 0.2443, 0.0294, 0.7502], ["Co", "2a", 0, 0, 0], ["Mn", "2d", 0.5, 0, 0.5], ["O", "4e", 0.1948, 0.2133, 0.4629], ["O", "4e", 0.2508, 0.7299, 0.4617], ["O", "4e", 0.3298, 0.0107, 0.2595]], "relaxed_in": "r²SCAN+U (U = 2.3 eV on Co and 1.7 eV on Mn)", "starting_structure": "a calculated one from the Materials Project"}, "ground_state": {"method": "r²SCAN+U", "program": "dft", "energy_above_hull_meV_per_atom": 0, "magnetic_order": "ferromagnetic"}, "notes_on_the_results": {"notes": ["HSE06 gave no electronic permittivity. The response to a field didn't converge with the k-points of our usual mesh, and no finer one was run. So PBEsol stood in for HSE06, with a U of 3.32 eV on Co and 3.9 eV on Mn. In our tests PBEsol+U's value was 8 to 34% above HSE06's in seven magnets, and 81% in one with a narrow gap, so it doesn't compare well with another crystal's in HSE06.", "The second strongest line, at 544 cm⁻¹, is 85% as strong as the strongest, so a small error could make them change places.", "The Born charges, as means over directions and each element's atoms, are 4.35 for La, 2.52 for Co, 4.04 for Mn and −2.54 for O. A line's dipole needn't follow from the mean Born charges, since their principal values run from −3.57 to −1.87 for O."]}, "run_times": {"this_property": ["r²SCAN+U finite-difference Γ-point phonons with their ground state (20 atoms, 72 k-points, spin-polarised): 35 min on 16 vCPUs (AMD EPYC).", "r²SCAN+U single point with Berry-phase polarisation, 31 runs (20 atoms, 144 k-points, spin-polarised): 87 s to 4.5 min each on 16 vCPUs (AMD EPYC), summing to 96 min.", "HSE06 single point (20 atoms, 24 k-points, spin-polarised): 5.4 min on 16 vCPUs (AMD EPYC).", "HSE06 DFPT permittivity and Born charges with their ground state (20 atoms, 24 k-points, spin-polarised): 37 min on 32 vCPUs (AMD EPYC).", "PBEsol+U single point, 4 runs (20 atoms, spin-polarised): from 11 s (24 k-points, light settings) to 23 s (36 k-points) on 4 vCPUs (AMD EPYC), summing to 73 s.", "PBEsol+U single point (20 atoms, 150 k-points, spin-polarised): 18 s on 16 vCPUs (AMD EPYC).", "PBEsol+U search for the lowest filling of the orbitals, 2 runs (20 atoms, 12 k-points, spin-polarised, light settings): 12 to 94 s each on 4 vCPUs (AMD EPYC).", "PBEsol+U single point with band energies, 3 runs (20 atoms, 150 k-points, spin-polarised): from 17 s (bands at 10 k-points) to 30 s (bands at 93 k-points) on 16 vCPUs (AMD EPYC), summing to 69 s.", "PBEsol+U DFPT permittivity and Born charges with their ground state (20 atoms, 24 k-points, spin-polarised): 2.1 min on 16 vCPUs (AMD EPYC).", "PBEsol+U DFPT permittivity and Born charges with their ground state (20 atoms, 72 k-points, 800-point k-mesh for the field's response in a reduced basis, spin-polarised): 11 min on 32 vCPUs (AMD EPYC).", "Together these used 63 vCPU-hours."]}}